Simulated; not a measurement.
{"formula": "C5H3ClCuN2O2", "space_group": "Pc", "property": "Bader charges", "method": {"name": "r²SCAN+rVV10, with Bader's analysis of the density", "program": "our DFT code", "known_error": "In our tests on over 100 crystals, our DFT code's and VASP's mean charges of an element differed by 0.01 e in the median, and by about 0.3 e at most, in perchlorates, where our DFT code's match a calculation with all the electrons."}, "notes": ["Sites are numbered by element in the order of the structure's list, and are given only where an element's atoms differ by 0.05 e or more.", "A Bader charge is not an oxidation state: in a salt it's usually smaller, and in an alloy it also counts how the atoms share the space.", "Our own script averages the atoms' charges, and gives any maximum of the density on a bond between two like atoms of a non-metal or metalloid to those atoms.", "The remaining notes are on the crystal's structure and ground state.", "Another structure of this formula may hold other molecules, as an isomer does, and then isn't a form of the same compound.", "r²SCAN binds monovalent Cu in oxides too weakly against divalent Cu and the metal, by about 0.1 eV for each Cu atom in our test against measurement. So it makes Cu₂O unstable against CuO and Cu, though the real one is stable. r²SCAN binds monovalent Cu in halides too weakly against divalent Cu and the metal, by 0.3 to 0.5 eV for each Cu atom in our tests against measurement. So it makes the real CuCl, CuBr and CuI unstable, and halides with less Cu too stable.", "Without a U, the gap in r²SCAN+rVV10 of a compound with moments on an open d shell can be several times too narrow.", "r²SCAN+rVV10 can choose the wrong magnetic order, or give one to a crystal that really has none."], "caution": "The crystal's structure or ground state is in some doubt; see the notes after the results.", "values": {"mean_charges_e": {"Cu": 1.14, "C": 0.81, "O": -1.23, "N": -1.3, "H": 0.17, "Cl": -0.64}, "charges_of_unlike_sites_e": {"C1": 0.54, "C2": 0.57, "C3": 0.58, "C4": 0.59, "C5": 0.59, "C6": 1.78, "C7": 0.54, "C8": 0.57, "C9": 0.58, "C10": 1.77, "O1": -1.21, "O2": -1.25, "O3": -1.26, "O4": -1.2}, "mean_basin_volumes_Å3": {"Cu": 11.7, "C": 8.4, "O": 15.9, "N": 13.0, "H": 5.3, "Cl": 33.5}}, "structure": {"cell": {"a": 6.897, "b": 10.375, "c": 9.583, "beta": 107.2}, "sites": [["Cu", "2a", 0, 0.2078, 0], ["Cu", "2a", 0.4452, 0.2798, 0.4653], ["C", "2a", 0.0453, 0.2732, 0.7296], ["C", "2a", 0.1249, 0.2929, 0.6149], ["C", "2a", 0.33, 0.1624, 0.8559], ["C", "2a", 0.4089, 0.1804, 0.739], ["C", "2a", 0.6079, 0.3711, 0.2204], ["C", "2a", 0.6921, 0.0766, 0.4354], ["C", "2a", 0.7117, 0.1755, 0.327], ["C", "2a", 0.7265, 0.3507, 0.1271], ["C", "2a", 0.8307, 0.1558, 0.2361], ["C", "2a", 0.8438, 0.3241, 0.7316], ["O", "2a", 0.5815, 0.1102, 0.5149], ["O", "2a", 0.7285, 0.3726, 0.6197], ["O", "2a", 0.7776, 0.0287, 0.9391], ["O", "2a", 0.8057, 0.3118, 0.8535], ["N", "2a", 0.1492, 0.2095, 0.8503], ["N", "2a", 0.3082, 0.2468, 0.6205], ["N", "2a", 0.6021, 0.2831, 0.3196], ["N", "2a", 0.8382, 0.2443, 0.1367], ["H", "2a", 0.0448, 0.3491, 0.5202], ["H", "2a", 0.4117, 0.1087, 0.9523], ["H", "2a", 0.5536, 0.1397, 0.7419], ["H", "2a", 0.5173, 0.4572, 0.2135], ["H", "2a", 0.7295, 0.4204, 0.0443], ["H", "2a", 0.9195, 0.069, 0.2427], ["Cl", "2a", 0.2389, 0.0991, 0.1644], ["Cl", "2a", 0.2608, 0.4553, 0.3769]], "relaxed_in": "r²SCAN+rVV10", "starting_structure": "a measured one from the Crystallography Open Database"}, "ground_state": {"method": "r²SCAN+rVV10", "program": "our DFT code", "energy_above_hull_meV_per_atom": 222, "magnetic_order": "antiferromagnetic", "kind_of_order_is_decided_in_this_method": false}, "notes_on_the_results": {"notes": ["The remaining notes are on the crystal's structure and ground state.", "Another structure of this formula, a measured one (COD 4305661) in space group Pbcm, lies 22 meV per atom below the crystal.", "The magnetic order is undecided, since the lowest states are too close to rank with confidence.", "The gap depends on the order: in r²SCAN+rVV10 and on the same k-points, another state, with a net moment of 0.5 μB per formula unit, has a gap that is 0.06 eV narrower."]}, "run_times": {"this_property": ["Our DFT code, r²SCAN+rVV10 single point with Bader charges (56 atoms, 60 k-points, spin-polarised): 3.9 min on 16 vCPUs (AMD EPYC)."]}}